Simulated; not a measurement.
{"material": "amorphous Mg₀.₅P₀.₅O₁.₀₇N₀.₄₆ on GaN", "family": "amorphous insulators on GaN and silicon carbide", "design": {"channel": "GaN", "host": "P", "guest": "Mg", "share": 0.5, "nitrogen": 0.3}, "what": "one periodic stack of amorphous Mg₀.₅P₀.₅O₁.₀₇N₀.₄₆ and GaN(0001), with two interfaces", "formula": "Ga120Mg26H18N146O61P26", "method": "Quenched from the melt with the learned potential PET-MAD, and partly relaxed in r²SCAN with the channel's inner planes held. The barriers use this stack's line-up, HSE06 edges for the channel, and dielectric-dependent PBE0 edges for the vibrating glass. The channel is two mirrored halves, whose backs are capped with hydrogen and face each other across a gap.", "check_against_measurements": {"summary": "Barriers for holes were compared with 18 photoemission values from three groups, mostly of simple oxides on GaN. A change of insulator within one group's values was 0.63 eV off, against 1.03 eV for predicting no change, but among the metal oxides alone it was hardly better than predicting no change. Barriers for electrons failed the same check (1.6 eV off, no better than no change), and oxynitrides, the interface's own dipole and the other properties are unchecked.", "properties": {"barrier for holes": {"bar": "missed, with an error in a change of 0.63 eV, where 0.5 was allowed and predicting no change gives 1.03", "least_change_taken_as_resolved": "0.65 eV"}}, "failed": {"barrier for electrons": "an error in a change of 1.63 eV, against a bar of 0.50 and 1.60 for predicting no change"}}, "known_limit": "Against 12 measured cases on GaN and SiC, ten of this method's conduction edges were within about 0.8 eV, as often high as low. MgO's was about 3 eV too low, and that of an oxide of Al and Ti 1.5 eV too high. So a change in the barrier for electrons between insulators was no better than predicting none.", "caveats": ["By our own rule, a cell is partly crystallised if its cations' strongest Bragg peak is over half a perfect crystal's. Glassy ones have 0.15 to 0.4 of it, and some lie between.", "The hybrid's gaps of these glasses can miss those of real films by about 2 eV either way. Silica's is 9.9 eV against a measured 8.9 (Afanas'ev and Stesmans, 2000), and MgO's barriers on GaN are 2.3 eV for holes and 0.1 for electrons, against a measured 1.2 and 2.8 (Supardan and colleagues, 2019)."], "why_null": "On GaN, this method put the conduction edge about 3 eV too low for MgO, and 1.5 eV too high for an oxide of Al and Ti, so it gives no barrier for electrons for insulators like those.", "against_photoemission": "This very pair wasn't compared. In the check's MgO on GaN, the insulator's conduction edge over the channel's valence edge is 2.91 eV below one group's measured value, and the barrier for holes is 1.12 eV above one group's measured value. Nitrogen moves the valence edge, and this design may miss by another amount.", "quench_ps": 13.8, "partly_crystallised": false, "strongest_bragg_peak_of_the_cations": 0.152, "barriers_ev": {"electrons": null, "holes": 0.354}, "r2scan_gap_at_one_k_point_ev": 1.438, "largest_force_left_ev_angstrom": 0.079, "structure_from_learned_potential": {"lattice_angstrom": [[9.567, 5.524, 0.0], [-9.567, 5.524, 0.0], [0.0, 0.0, 47.928]], "sites_fractional": [["Ga", 0.999, 0.4979, 0.5863], ["Ga", 0.1733, 0.8406, 0.5871], ["Ga", 0.0041, 0.0039, 0.5879], ["Ga", 0.1656, 0.3325, 0.5865], ["Ga", 0.3314, 0.6676, 0.5837], ["Ga", 0.3357, 0.1642, 0.5841], ["Ga", 0.502, 0.5147, 0.585], ["Ga", 0.6792, 0.8376, 0.584], ["Ga", 0.5002, 0.0011, 0.5821], ["Ga", 0.6676, 0.3341, 0.5787], ["Ga", 0.8405, 0.6717, 0.5872], ["Ga", 0.8354, 0.1732, 0.5862], ["N", 0.1643, 0.6678, 0.5727], ["N", 0.3356, 0.0015, 0.5699], ["N", 0.1702, 0.1675, 0.5728], ["N", 0.3316, 0.5001, 0.5716], ["N", 0.5057, 0.8332, 0.5728], ["N", 0.5011, 0.3411, 0.5742], ["N", 0.674, 0.6694, 0.5715], ["N", 0.8401, 0.0093, 0.572], ["N", 0.6658, 0.1677, 0.5699], ["N", 0.8341, 0.503, 0.5722], ["N", 0.005, 0.8371, 0.5726], ["N", 0.0018, 0.3353, 0.5717], ["Ga", 0.1657, 0.6672, 0.5317], ["Ga", 0.3323, 0.9992, 0.5302], ["Ga", 0.1656, 0.166, 0.5318], ["Ga", 0.3321, 0.4991, 0.531], ["Ga", 0.501, 0.8327, 0.531], ["Ga", 0.4984, 0.3342, 0.5308], ["Ga", 0.6685, 0.6672, 0.531], ["Ga", 0.8355, 0.0021, 0.5315], ["Ga", 0.6673, 0.1656, 0.5297], ["Ga", 0.8357, 0.5029, 0.5308], ["Ga", 0.0012, 0.8346, 0.5321], ["Ga", 0.0004, 0.3335, 0.5314], ["N", 0.0, 0.5, 0.5179], ["N", 0.1667, 0.8333, 0.5179], ["N", 0.0, 0.0, 0.5179], ["N", 0.1667, 0.3333, 0.5179], ["N", 0.3333, 0.6667, 0.5179], ["N", 0.3333, 0.1667, 0.5179], ["N", 0.5, 0.5, 0.5179], ["N", 0.6667, 0.8333, 0.5179], ["N", 0.5, 0.0, 0.5179], ["N", 0.6667, 0.3333, 0.5179], ["N", 0.8333, 0.6667, 0.5179], ["N", 0.8333, 0.1667, 0.5179], ["Ga", 0.0, 0.5, 0.477], ["Ga", 0.1667, 0.8333, 0.477], ["Ga", 0.0, 0.0, 0.477], ["Ga", 0.1667, 0.3333, 0.477], ["Ga", 0.3333, 0.6667, 0.477], ["Ga", 0.3333, 0.1667, 0.477], ["Ga", 0.5, 0.5, 0.477], ["Ga", 0.6667, 0.8333, 0.477], ["Ga", 0.5, 0.0, 0.477], ["Ga", 0.6667, 0.3333, 0.477], ["Ga", 0.8333, 0.6667, 0.477], ["Ga", 0.8333, 0.1667, 0.477], ["N", 0.1667, 0.6667, 0.4637], ["N", 0.3333, 1.0, 0.4637], ["N", 0.1667, 0.1667, 0.4637], ["N", 0.3333, 0.5, 0.4637], ["N", 0.5, 0.8333, 0.4637], ["N", 0.5, 0.3333, 0.4637], ["N", 0.6667, 0.6667, 0.4637], ["N", 0.8333, 1.0, 0.4637], ["N", 0.6667, 0.1667, 0.4637], ["N", 0.8333, 0.5, 0.4637], ["N", 0.0, 0.8333, 0.4637], ["N", 1.0, 0.3333, 0.4637], ["Ga", 0.1667, 0.6667, 0.4228], ["Ga", 0.3333, 1.0, 0.4228], ["Ga", 0.1667, 0.1667, 0.4228], ["Ga", 0.3333, 0.5, 0.4228], ["Ga", 0.5, 0.8333, 0.4228], ["Ga", 0.5, 0.3333, 0.4228], ["Ga", 0.6667, 0.6667, 0.4228], ["Ga", 0.8333, 1.0, 0.4228], ["Ga", 0.6667, 0.1667, 0.4228], ["Ga", 0.8333, 0.5, 0.4228], ["Ga", 0.0, 0.8333, 0.4228], ["Ga", 1.0, 0.3333, 0.4228], ["N", 0.0, 0.5, 0.4095], ["N", 0.1667, 0.8333, 0.4095], ["N", 0.0, 0.0, 0.4095], ["N", 0.1667, 0.3333, 0.4095], ["N", 0.3333, 0.6667, 0.4095], ["N", 0.3333, 0.1667, 0.4095], ["N", 0.5, 0.5, 0.4095], ["N", 0.6667, 0.8333, 0.4095], ["N", 0.5, 0.0, 0.4095], ["N", 0.6667, 0.3333, 0.4095], ["N", 0.8333, 0.6667, 0.4095], ["N", 0.8333, 0.1667, 0.4095], ["Ga", 0.0, 0.5, 0.3687], ["Ga", 0.1667, 0.8333, 0.3687], ["Ga", 0.0, 0.0, 0.3687], ["Ga", 0.1667, 0.3333, 0.3687], ["Ga", 0.3333, 0.6667, 0.3687], ["Ga", 0.3333, 0.1667, 0.3687], ["Ga", 0.5, 0.5, 0.3687], ["Ga", 0.6667, 0.8333, 0.3687], ["Ga", 0.5, 0.0, 0.3687], ["Ga", 0.6667, 0.3333, 0.3687], ["Ga", 0.8333, 0.6667, 0.3687], ["Ga", 0.8333, 0.1667, 0.3687], ["N", 0.1667, 0.6667, 0.3553], ["N", 0.3333, 1.0, 0.3553], ["N", 0.1667, 0.1667, 0.3553], ["N", 0.3333, 0.5, 0.3553], ["N", 0.5, 0.8333, 0.3553], ["N", 0.5, 0.3333, 0.3553], ["N", 0.6667, 0.6667, 0.3553], ["N", 0.8333, 1.0, 0.3553], ["N", 0.6667, 0.1667, 0.3553], ["N", 0.8333, 0.5, 0.3553], ["N", 0.0, 0.8333, 0.3553], ["N", 1.0, 0.3333, 0.3553], ["H", 0.3333, 1.0, 0.334], ["H", 0.1667, 0.1667, 0.334], ["H", 0.3333, 0.5, 0.334], ["H", 0.5, 0.8333, 0.334], ["H", 0.6667, 0.6667, 0.334], ["H", 0.6667, 0.1667, 0.334], ["H", 0.8333, 0.5, 0.334], ["H", 0.0, 0.8333, 0.334], ["H", 1.0, 0.3333, 0.334], ["Ga", 0.9977, 0.4948, 0.0013], ["Ga", 0.1665, 0.8314, 0.001], ["Ga", 0.9992, 0.0027, 0.9965], ["Ga", 0.1636, 0.3294, 0.0004], ["Ga", 0.323, 0.655, 0.0015], ["Ga", 0.3307, 0.1723, 0.002], ["Ga", 0.5017, 0.4983, 0.9994], ["Ga", 0.6579, 0.8273, 0.0007], ["Ga", 0.495, 0.9951, 0.0046], ["Ga", 0.6574, 0.3286, 0.9986], ["Ga", 0.8365, 0.6676, 0.9995], ["Ga", 0.8332, 0.1628, 0.9964], ["N", 0.1621, 0.6635, 0.0145], ["N", 0.3319, 0.0019, 0.0127], ["N", 0.1623, 0.1644, 0.0143], ["N", 0.3334, 0.4947, 0.0139], ["N", 0.4912, 0.8269, 0.0136], ["N", 0.4999, 0.3322, 0.015], ["N", 0.6679, 0.6671, 0.0132], ["N", 0.827, 0.9942, 0.0119], ["N", 0.6648, 0.163, 0.011], ["N", 0.8283, 0.4935, 0.0118], ["N", 0.0028, 0.8379, 0.0126], ["N", 0.9936, 0.3278, 0.0139], ["Ga", 0.166, 0.6661, 0.0549], ["Ga", 0.3322, 0.0006, 0.0549], ["Ga", 0.1652, 0.1663, 0.0544], ["Ga", 0.3335, 0.4981, 0.0543], ["Ga", 0.4994, 0.8315, 0.0551], ["Ga", 0.5006, 0.3339, 0.0548], ["Ga", 0.6668, 0.6663, 0.054], ["Ga", 0.8336, 0.9998, 0.0531], ["Ga", 0.669, 0.1682, 0.0538], ["Ga", 0.8325, 0.4992, 0.0536], ["Ga", 1.0, 0.835, 0.0536], ["Ga", 0.9992, 0.3322, 0.0542], ["N", 0.0, 0.5, 0.0675], ["N", 0.1667, 0.8333, 0.0675], ["N", 0.0, 0.0, 0.0675], ["N", 0.1667, 0.3333, 0.0675], ["N", 0.3333, 0.6667, 0.0675], ["N", 0.3333, 0.1667, 0.0675], ["N", 0.5, 0.5, 0.0675], ["N", 0.6667, 0.8333, 0.0675], ["N", 0.5, 0.0, 0.0675], ["N", 0.6667, 0.3333, 0.0675], ["N", 0.8333, 0.6667, 0.0675], ["N", 0.8333, 0.1667, 0.0675], ["Ga", 0.0, 0.5, 0.1084], ["Ga", 0.1667, 0.8333, 0.1084], ["Ga", 0.0, 0.0, 0.1084], ["Ga", 0.1667, 0.3333, 0.1084], ["Ga", 0.3333, 0.6667, 0.1084], ["Ga", 0.3333, 0.1667, 0.1084], ["Ga", 0.5, 0.5, 0.1084], ["Ga", 0.6667, 0.8333, 0.1084], ["Ga", 0.5, 0.0, 0.1084], ["Ga", 0.6667, 0.3333, 0.1084], ["Ga", 0.8333, 0.6667, 0.1084], ["Ga", 0.8333, 0.1667, 0.1084], ["N", 0.1667, 0.6667, 0.1217], ["N", 0.3333, 1.0, 0.1217], ["N", 0.1667, 0.1667, 0.1217], ["N", 0.3333, 0.5, 0.1217], ["N", 0.5, 0.8333, 0.1217], ["N", 0.5, 0.3333, 0.1217], ["N", 0.6667, 0.6667, 0.1217], ["N", 0.8333, 1.0, 0.1217], ["N", 0.6667, 0.1667, 0.1217], ["N", 0.8333, 0.5, 0.1217], ["N", 0.0, 0.8333, 0.1217], ["N", 1.0, 0.3333, 0.1217], ["Ga", 0.1667, 0.6667, 0.1626], ["Ga", 0.3333, 1.0, 0.1626], ["Ga", 0.1667, 0.1667, 0.1626], ["Ga", 0.3333, 0.5, 0.1626], ["Ga", 0.5, 0.8333, 0.1626], ["Ga", 0.5, 0.3333, 0.1626], ["Ga", 0.6667, 0.6667, 0.1626], ["Ga", 0.8333, 1.0, 0.1626], ["Ga", 0.6667, 0.1667, 0.1626], ["Ga", 0.8333, 0.5, 0.1626], ["Ga", 0.0, 0.8333, 0.1626], ["Ga", 1.0, 0.3333, 0.1626], ["N", 0.0, 0.5, 0.1759], ["N", 0.1667, 0.8333, 0.1759], ["N", 0.0, 0.0, 0.1759], ["N", 0.1667, 0.3333, 0.1759], ["N", 0.3333, 0.6667, 0.1759], ["N", 0.3333, 0.1667, 0.1759], ["N", 0.5, 0.5, 0.1759], ["N", 0.6667, 0.8333, 0.1759], ["N", 0.5, 0.0, 0.1759], ["N", 0.6667, 0.3333, 0.1759], ["N", 0.8333, 0.6667, 0.1759], ["N", 0.8333, 0.1667, 0.1759], ["Ga", 0.0, 0.5, 0.2168], ["Ga", 0.1667, 0.8333, 0.2168], ["Ga", 0.0, 0.0, 0.2168], ["Ga", 0.1667, 0.3333, 0.2168], ["Ga", 0.3333, 0.6667, 0.2168], ["Ga", 0.3333, 0.1667, 0.2168], ["Ga", 0.5, 0.5, 0.2168], ["Ga", 0.6667, 0.8333, 0.2168], ["Ga", 0.5, 0.0, 0.2168], ["Ga", 0.6667, 0.3333, 0.2168], ["Ga", 0.8333, 0.6667, 0.2168], ["Ga", 0.8333, 0.1667, 0.2168], ["N", 0.1667, 0.6667, 0.2301], ["N", 0.3333, 1.0, 0.2301], ["N", 0.1667, 0.1667, 0.2301], ["N", 0.3333, 0.5, 0.2301], ["N", 0.5, 0.8333, 0.2301], ["N", 0.5, 0.3333, 0.2301], ["N", 0.6667, 0.6667, 0.2301], ["N", 0.8333, 1.0, 0.2301], ["N", 0.6667, 0.1667, 0.2301], ["N", 0.8333, 0.5, 0.2301], ["N", 0.0, 0.8333, 0.2301], ["N", 1.0, 0.3333, 0.2301], ["H", 0.3333, 1.0, 0.2514], ["H", 0.1667, 0.1667, 0.2514], ["H", 0.3333, 0.5, 0.2514], ["H", 0.5, 0.8333, 0.2514], ["H", 0.6667, 0.6667, 0.2514], ["H", 0.6667, 0.1667, 0.2514], ["H", 0.8333, 0.5, 0.2514], ["H", 0.0, 0.8333, 0.2514], ["H", 1.0, 0.3333, 0.2514], ["O", 0.3317, 0.7538, 0.7048], ["P", 0.2979, 0.8819, 0.9372], ["O", 0.1274, 0.4386, 0.7784], ["O", 0.8383, 0.7895, 0.8656], ["O", 0.004, 0.8663, 0.799], ["P", 0.7039, 0.3695, 0.7737], ["P", 0.1725, 0.6832, 0.6991], ["O", 0.5664, 0.2662, 0.7101], ["P", 0.2973, 0.2478, 0.8243], ["O", 0.1618, 0.3191, 0.6242], ["O", 0.0119, 0.0429, 0.7696], ["P", 0.2446, 0.4317, 0.7644], ["P", 0.3931, 0.4202, 0.6781], ["Mg", 0.4691, 0.6922, 0.702], ["O", 0.4256, 0.4814, 0.7078], ["O", 0.7487, 0.5273, 0.8668], ["O", 0.6716, 0.3239, 0.8038], ["Mg", 0.1814, 0.1669, 0.6412], ["Mg", 0.5242, 0.7412, 0.7799], ["Mg", 0.7323, 0.5498, 0.658], ["O", 0.4615, 0.6687, 0.918], ["P", 0.8586, 0.8455, 0.6356], ["P", 0.1007, 0.8905, 0.7181], ["O", 0.545, 0.0336, 0.7226], ["O", 0.1967, 0.3115, 0.7445], ["N", 0.943, 0.6945, 0.9022], ["O", 0.457, 0.3224, 0.9195], ["O", 0.2844, 0.2666, 0.6758], ["O", 0.224, 0.9645, 0.739], ["O", 0.8709, 0.9785, 0.8156], ["O", 0.9486, 0.4927, 0.83], ["P", 0.723, 0.8281, 0.7411], ["O", 0.1865, 0.7045, 0.8068], ["N", 0.9593, 0.7796, 0.7342], ["P", 0.6844, 0.0819, 0.8679], ["O", 0.6352, 0.4471, 0.763], ["O", 0.8264, 0.9607, 0.7258], ["P", 0.321, 0.8413, 0.8138], ["O", 0.3417, 0.2259, 0.9646], ["P", 0.8418, 0.336, 0.6374], ["Mg", 0.8165, 0.9439, 0.8539], ["P", 0.4333, 0.6389, 0.641], ["P", 0.8295, 0.6739, 0.7166], ["O", 0.7576, 0.064, 0.6769], ["O", 0.5908, 0.7719, 0.9619], ["O", 0.7321, 0.8626, 0.6222], ["O", 0.4863, 0.0034, 0.6208], ["Mg", 0.0233, 0.5218, 0.7938], ["N", 0.7896, 0.1897, 0.6232], ["O", 0.3394, 0.8114, 0.8486], ["Mg", 0.143, 0.4641, 0.6459], ["P", 0.4793, 0.8017, 0.8418], ["O", 0.4349, 0.2745, 0.8367], ["N", 0.5376, 0.4877, 0.9614], ["P", 0.4496, 0.7318, 0.9448], ["N", 0.2122, 0.8616, 0.6258], ["N", 0.8237, 0.5626, 0.6967], ["O", 0.1705, 0.1339, 0.8397], ["O", 0.8599, 0.679, 0.9622], ["P", 0.9914, 0.1735, 0.9476], ["O", 0.5298, 0.4343, 0.6654], ["O", 0.5176, 0.5968, 0.6214], ["O", 0.075, 0.0051, 0.7054], ["Mg", 0.5231, 0.2492, 0.6694], ["O", 0.1782, 0.4943, 0.8568], ["N", 0.7561, 0.8257, 0.7738], ["Mg", 0.6978, 0.6694, 0.9453], ["Mg", 0.367, 0.9538, 0.7038], ["O", 0.1134, 0.8035, 0.8618], ["N", 0.4506, 0.6464, 0.8464], ["O", 0.5952, 0.282, 0.96], ["O", 0.1217, 0.9688, 0.8987], ["Mg", 0.5007, 0.1544, 0.8217], ["O", 0.1461, 0.4878, 0.9181], ["O", 0.6395, 0.2234, 0.7573], ["Mg", 0.4842, 0.5047, 0.9043], ["N", 0.1265, 0.3363, 0.9614], ["N", 0.3067, 0.6159, 0.9618], ["N", 0.4012, 0.0421, 0.6667], ["O", 0.2877, 0.2188, 0.793], ["O", 0.3268, 0.4219, 0.8785], ["O", 0.5216, 0.776, 0.6573], ["O", 0.1854, 0.8153, 0.9626], ["Mg", 0.1093, 0.3467, 0.8897], ["N", 0.6955, 0.6859, 0.7236], ["O", 0.0266, 0.193, 0.9162], ["P", 0.6301, 0.1888, 0.7245], ["Mg", 0.0031, 0.6634, 0.9411], ["P", 0.4878, 0.334, 0.9506], ["Mg", 0.5201, 0.4936, 0.7422], ["Mg", 0.0534, 0.6996, 0.6459], ["O", 0.8609, 0.4499, 0.7661], ["O", 0.7178, 0.3579, 0.6473], ["N", 0.7928, 0.2534, 0.7151], ["N", 0.8529, 0.6975, 0.6269], ["O", 0.0378, 0.517, 0.9615], ["N", 0.2008, 0.7867, 0.9122], ["N", 0.3454, 0.5219, 0.6638], ["P", 0.1553, 0.4861, 0.9492], ["Mg", 0.6454, 0.9864, 0.6421], ["O", 0.2955, 0.3949, 0.8269], ["N", 0.143, 0.8133, 0.6946], ["N", 0.0269, 0.0573, 0.9589], ["O", 0.5711, 0.8006, 0.7391], ["O", 0.986, 0.1986, 0.699], ["P", 0.8559, 0.2052, 0.6905], ["Mg", 0.1142, 0.9356, 0.8349], ["O", 0.6373, 0.09, 0.8972], ["O", 0.6875, 0.6357, 0.9053], ["N", 0.9983, 0.9894, 0.6285], ["N", 0.3989, 0.5403, 0.7673], ["Mg", 0.647, 0.0931, 0.9362], ["Mg", 0.9009, 0.9907, 0.6876], ["P", 0.3501, 0.9978, 0.6362], ["O", 0.3429, 0.1367, 0.6231], ["O", 0.9153, 0.3281, 0.6679], ["Mg", 0.8995, 0.4662, 0.7237], ["O", 0.1344, 0.6093, 0.6707], ["N", 0.3144, 0.9779, 0.8094], ["O", 0.6482, 0.1732, 0.8485], ["Mg", 0.1979, 0.0921, 0.9321], ["O", 0.8227, 0.8219, 0.6671], ["O", 0.3185, 0.6459, 0.6231], ["Mg", 0.0377, 0.1319, 0.734], ["P", 0.9079, 0.9268, 0.7897], ["P", 0.0979, 0.8222, 0.8938], ["O", 0.8405, 0.1284, 0.8665], ["P", 0.3186, 0.4985, 0.8522], ["Mg", 0.1121, 0.6295, 0.8483], ["N", 0.8399, 0.156, 0.9566], ["Mg", 0.7646, 0.3958, 0.8424], ["P", 0.805, 0.6613, 0.8836], ["N", 0.445, 0.879, 0.9448], ["N", 0.9721, 0.4786, 0.6255], ["Mg", 0.1947, 0.0209, 0.7782], ["N", 0.4667, 0.8373, 0.8081], ["O", 0.0966, 0.5814, 0.7228], ["O", 0.345, 0.0349, 0.9358], ["N", 0.6134, 0.9163, 0.8575]]}, "structure_after_r2scan": {"lattice_angstrom": [[9.567, 5.524, 0.0], [-9.567, 5.524, 0.0], [0.0, 0.0, 47.928]], "sites_fractional": [["Ga", 1.0, 0.4979, 0.5869], ["Ga", 0.1737, 0.8406, 0.5876], ["Ga", 0.0045, 0.0033, 0.5881], ["Ga", 0.1663, 0.3325, 0.5869], ["Ga", 0.3319, 0.667, 0.5844], ["Ga", 0.3361, 0.1642, 0.5845], ["Ga", 0.5026, 0.515, 0.5856], ["Ga", 0.6797, 0.8376, 0.5844], ["Ga", 0.5004, 0.0012, 0.5821], ["Ga", 0.6688, 0.3338, 0.58], ["Ga", 0.841, 0.6715, 0.5878], ["Ga", 0.8358, 0.1733, 0.5865], ["N", 0.1655, 0.668, 0.5729], ["N", 0.3357, 0.0016, 0.57], ["N", 0.1706, 0.1675, 0.5728], ["N", 0.3326, 0.5004, 0.5717], ["N", 0.5059, 0.8329, 0.5729], ["N", 0.5021, 0.3412, 0.5743], ["N", 0.6743, 0.6695, 0.5716], ["N", 0.8405, 0.0094, 0.572], ["N", 0.6662, 0.1676, 0.57], ["N", 0.8348, 0.5029, 0.5725], ["N", 0.0053, 0.8367, 0.5726], ["N", 0.0027, 0.3353, 0.5718], ["Ga", 0.1658, 0.6672, 0.532], ["Ga", 0.3322, 0.9992, 0.5304], ["Ga", 0.1656, 0.1661, 0.532], ["Ga", 0.3322, 0.4991, 0.5313], ["Ga", 0.5011, 0.8325, 0.5314], ["Ga", 0.4989, 0.3345, 0.5312], ["Ga", 0.6686, 0.6672, 0.5313], ["Ga", 0.8356, 0.0023, 0.5317], ["Ga", 0.6673, 0.1659, 0.5299], ["Ga", 0.8355, 0.5028, 0.5312], ["Ga", 0.0012, 0.8344, 0.5323], ["Ga", 0.0005, 0.3335, 0.5317], ["N", 0.0, 0.5, 0.5179], ["N", 0.1667, 0.8333, 0.5179], ["N", 0.0, 0.0, 0.5179], ["N", 0.1667, 0.3333, 0.5179], ["N", 0.3333, 0.6667, 0.5179], ["N", 0.3333, 0.1667, 0.5179], ["N", 0.5, 0.5, 0.5179], ["N", 0.6667, 0.8333, 0.5179], ["N", 0.5, 0.0, 0.5179], ["N", 0.6667, 0.3333, 0.5179], ["N", 0.8333, 0.6667, 0.5179], ["N", 0.8333, 0.1667, 0.5179], ["Ga", 0.0, 0.5, 0.477], ["Ga", 0.1667, 0.8333, 0.477], ["Ga", 0.0, 0.0, 0.477], ["Ga", 0.1667, 0.3333, 0.477], ["Ga", 0.3333, 0.6667, 0.477], ["Ga", 0.3333, 0.1667, 0.477], ["Ga", 0.5, 0.5, 0.477], ["Ga", 0.6667, 0.8333, 0.477], ["Ga", 0.5, 0.0, 0.477], ["Ga", 0.6667, 0.3333, 0.477], ["Ga", 0.8333, 0.6667, 0.477], ["Ga", 0.8333, 0.1667, 0.477], ["N", 0.1667, 0.6667, 0.4637], ["N", 0.3333, 1.0, 0.4637], ["N", 0.1667, 0.1667, 0.4637], ["N", 0.3333, 0.5, 0.4637], ["N", 0.5, 0.8333, 0.4637], ["N", 0.5, 0.3333, 0.4637], ["N", 0.6667, 0.6667, 0.4637], ["N", 0.8333, 1.0, 0.4637], ["N", 0.6667, 0.1667, 0.4637], ["N", 0.8333, 0.5, 0.4637], ["N", 0.0, 0.8333, 0.4637], ["N", 1.0, 0.3333, 0.4637], ["Ga", 0.1667, 0.6667, 0.4228], ["Ga", 0.3333, 1.0, 0.4228], ["Ga", 0.1667, 0.1667, 0.4228], ["Ga", 0.3333, 0.5, 0.4228], ["Ga", 0.5, 0.8333, 0.4228], ["Ga", 0.5, 0.3333, 0.4228], ["Ga", 0.6667, 0.6667, 0.4228], ["Ga", 0.8333, 1.0, 0.4228], ["Ga", 0.6667, 0.1667, 0.4228], ["Ga", 0.8333, 0.5, 0.4228], ["Ga", 0.0, 0.8333, 0.4228], ["Ga", 1.0, 0.3333, 0.4228], ["N", 0.0, 0.5, 0.4095], ["N", 0.1667, 0.8333, 0.4095], ["N", 0.0, 0.0, 0.4095], ["N", 0.1667, 0.3333, 0.4095], ["N", 0.3333, 0.6667, 0.4095], ["N", 0.3333, 0.1667, 0.4095], ["N", 0.5, 0.5, 0.4095], ["N", 0.6667, 0.8333, 0.4095], ["N", 0.5, 0.0, 0.4095], ["N", 0.6667, 0.3333, 0.4095], ["N", 0.8333, 0.6667, 0.4095], ["N", 0.8333, 0.1667, 0.4095], ["Ga", 0.0, 0.5, 0.3687], ["Ga", 0.1667, 0.8333, 0.3687], ["Ga", 0.0, 0.0, 0.3687], ["Ga", 0.1667, 0.3333, 0.3687], ["Ga", 0.3333, 0.6667, 0.3687], ["Ga", 0.3333, 0.1667, 0.3687], ["Ga", 0.5, 0.5, 0.3687], ["Ga", 0.6667, 0.8333, 0.3687], ["Ga", 0.5, 0.0, 0.3687], ["Ga", 0.6667, 0.3333, 0.3687], ["Ga", 0.8333, 0.6667, 0.3687], ["Ga", 0.8333, 0.1667, 0.3687], ["N", 0.1667, 0.6667, 0.3553], ["N", 0.3333, 1.0, 0.3553], ["N", 0.1667, 0.1667, 0.3553], ["N", 0.3333, 0.5, 0.3553], ["N", 0.5, 0.8333, 0.3553], ["N", 0.5, 0.3333, 0.3553], ["N", 0.6667, 0.6667, 0.3553], ["N", 0.8333, 1.0, 0.3553], ["N", 0.6667, 0.1667, 0.3553], ["N", 0.8333, 0.5, 0.3553], ["N", 0.0, 0.8333, 0.3553], ["N", 1.0, 0.3333, 0.3553], ["H", 0.3333, 1.0, 0.334], ["H", 0.1667, 0.1667, 0.334], ["H", 0.3333, 0.5, 0.334], ["H", 0.5, 0.8333, 0.334], ["H", 0.6667, 0.6667, 0.334], ["H", 0.6667, 0.1667, 0.334], ["H", 0.8333, 0.5, 0.334], ["H", 0.0, 0.8333, 0.334], ["H", 1.0, 0.3333, 0.334], ["Ga", 0.9978, 0.495, 0.0012], ["Ga", 0.1662, 0.8322, 0.0014], ["Ga", 0.9992, 0.0028, 0.9969], ["Ga", 0.1642, 0.33, 0.0002], ["Ga", 0.3227, 0.6552, 0.0012], ["Ga", 0.3311, 0.1737, 0.0014], ["Ga", 0.5025, 0.499, 0.9995], ["Ga", 0.6573, 0.8279, 0.0008], ["Ga", 0.494, 0.9938, 0.0028], ["Ga", 0.6572, 0.3284, 0.9986], ["Ga", 0.8363, 0.6681, 0.9997], ["Ga", 0.8338, 0.1635, 0.9965], ["N", 0.1622, 0.6637, 0.0146], ["N", 0.3329, 0.0033, 0.0126], ["N", 0.1636, 0.1659, 0.0144], ["N", 0.3334, 0.4953, 0.0139], ["N", 0.4902, 0.8268, 0.0136], ["N", 0.5001, 0.3324, 0.0151], ["N", 0.668, 0.6681, 0.0135], ["N", 0.8266, 0.9945, 0.0122], ["N", 0.664, 0.1623, 0.011], ["N", 0.8285, 0.4936, 0.0119], ["N", 0.0027, 0.8382, 0.013], ["N", 0.9946, 0.3287, 0.014], ["Ga", 0.166, 0.666, 0.0548], ["Ga", 0.3328, 0.0011, 0.0544], ["Ga", 0.1656, 0.1666, 0.0543], ["Ga", 0.3334, 0.4982, 0.0542], ["Ga", 0.4991, 0.8318, 0.0548], ["Ga", 0.5004, 0.3338, 0.0547], ["Ga", 0.6669, 0.6666, 0.0539], ["Ga", 0.8334, 0.9997, 0.0531], ["Ga", 0.6683, 0.1675, 0.0534], ["Ga", 0.8324, 0.499, 0.0535], ["Ga", 0.9999, 0.8351, 0.0536], ["Ga", 0.9992, 0.3323, 0.0541], ["N", 0.0, 0.5, 0.0675], ["N", 0.1667, 0.8333, 0.0675], ["N", 0.0, 0.0, 0.0675], ["N", 0.1667, 0.3333, 0.0675], ["N", 0.3333, 0.6667, 0.0675], ["N", 0.3333, 0.1667, 0.0675], ["N", 0.5, 0.5, 0.0675], ["N", 0.6667, 0.8333, 0.0675], ["N", 0.5, 0.0, 0.0675], ["N", 0.6667, 0.3333, 0.0675], ["N", 0.8333, 0.6667, 0.0675], ["N", 0.8333, 0.1667, 0.0675], ["Ga", 0.0, 0.5, 0.1084], ["Ga", 0.1667, 0.8333, 0.1084], ["Ga", 0.0, 0.0, 0.1084], ["Ga", 0.1667, 0.3333, 0.1084], ["Ga", 0.3333, 0.6667, 0.1084], ["Ga", 0.3333, 0.1667, 0.1084], ["Ga", 0.5, 0.5, 0.1084], ["Ga", 0.6667, 0.8333, 0.1084], ["Ga", 0.5, 0.0, 0.1084], ["Ga", 0.6667, 0.3333, 0.1084], ["Ga", 0.8333, 0.6667, 0.1084], ["Ga", 0.8333, 0.1667, 0.1084], ["N", 0.1667, 0.6667, 0.1217], ["N", 0.3333, 1.0, 0.1217], ["N", 0.1667, 0.1667, 0.1217], ["N", 0.3333, 0.5, 0.1217], ["N", 0.5, 0.8333, 0.1217], ["N", 0.5, 0.3333, 0.1217], ["N", 0.6667, 0.6667, 0.1217], ["N", 0.8333, 1.0, 0.1217], ["N", 0.6667, 0.1667, 0.1217], ["N", 0.8333, 0.5, 0.1217], ["N", 0.0, 0.8333, 0.1217], ["N", 1.0, 0.3333, 0.1217], ["Ga", 0.1667, 0.6667, 0.1626], ["Ga", 0.3333, 1.0, 0.1626], ["Ga", 0.1667, 0.1667, 0.1626], ["Ga", 0.3333, 0.5, 0.1626], ["Ga", 0.5, 0.8333, 0.1626], ["Ga", 0.5, 0.3333, 0.1626], ["Ga", 0.6667, 0.6667, 0.1626], ["Ga", 0.8333, 1.0, 0.1626], ["Ga", 0.6667, 0.1667, 0.1626], ["Ga", 0.8333, 0.5, 0.1626], ["Ga", 0.0, 0.8333, 0.1626], ["Ga", 1.0, 0.3333, 0.1626], ["N", 0.0, 0.5, 0.1759], ["N", 0.1667, 0.8333, 0.1759], ["N", 0.0, 0.0, 0.1759], ["N", 0.1667, 0.3333, 0.1759], ["N", 0.3333, 0.6667, 0.1759], ["N", 0.3333, 0.1667, 0.1759], ["N", 0.5, 0.5, 0.1759], ["N", 0.6667, 0.8333, 0.1759], ["N", 0.5, 0.0, 0.1759], ["N", 0.6667, 0.3333, 0.1759], ["N", 0.8333, 0.6667, 0.1759], ["N", 0.8333, 0.1667, 0.1759], ["Ga", 0.0, 0.5, 0.2168], ["Ga", 0.1667, 0.8333, 0.2168], ["Ga", 0.0, 0.0, 0.2168], ["Ga", 0.1667, 0.3333, 0.2168], ["Ga", 0.3333, 0.6667, 0.2168], ["Ga", 0.3333, 0.1667, 0.2168], ["Ga", 0.5, 0.5, 0.2168], ["Ga", 0.6667, 0.8333, 0.2168], ["Ga", 0.5, 0.0, 0.2168], ["Ga", 0.6667, 0.3333, 0.2168], ["Ga", 0.8333, 0.6667, 0.2168], ["Ga", 0.8333, 0.1667, 0.2168], ["N", 0.1667, 0.6667, 0.2301], ["N", 0.3333, 1.0, 0.2301], ["N", 0.1667, 0.1667, 0.2301], ["N", 0.3333, 0.5, 0.2301], ["N", 0.5, 0.8333, 0.2301], ["N", 0.5, 0.3333, 0.2301], ["N", 0.6667, 0.6667, 0.2301], ["N", 0.8333, 1.0, 0.2301], ["N", 0.6667, 0.1667, 0.2301], ["N", 0.8333, 0.5, 0.2301], ["N", 0.0, 0.8333, 0.2301], ["N", 1.0, 0.3333, 0.2301], ["H", 0.3333, 1.0, 0.2514], ["H", 0.1667, 0.1667, 0.2514], ["H", 0.3333, 0.5, 0.2514], ["H", 0.5, 0.8333, 0.2514], ["H", 0.6667, 0.6667, 0.2514], ["H", 0.6667, 0.1667, 0.2514], ["H", 0.8333, 0.5, 0.2514], ["H", 0.0, 0.8333, 0.2514], ["H", 1.0, 0.3333, 0.2514], ["O", 0.333, 0.7527, 0.7054], ["P", 0.296, 0.8846, 0.9382], ["O", 0.1316, 0.433, 0.7805], ["O", 0.8427, 0.7933, 0.8663], ["O", 0.0035, 0.8671, 0.8013], ["P", 0.7054, 0.363, 0.7741], ["P", 0.1735, 0.6821, 0.7001], ["O", 0.5639, 0.2619, 0.7112], ["P", 0.3026, 0.2463, 0.8263], ["O", 0.1637, 0.3198, 0.6245], ["O", 0.0142, 0.0422, 0.7711], ["P", 0.2484, 0.428, 0.7659], ["P", 0.3952, 0.4202, 0.6787], ["Mg", 0.467, 0.6874, 0.7052], ["O", 0.4273, 0.4785, 0.7086], ["O", 0.7455, 0.5291, 0.8674], ["O", 0.6682, 0.3171, 0.8041], ["Mg", 0.1818, 0.1666, 0.642], ["Mg", 0.5272, 0.7383, 0.7817], ["Mg", 0.7344, 0.5512, 0.6593], ["O", 0.4629, 0.6757, 0.918], ["P", 0.8603, 0.8467, 0.6359], ["P", 0.1004, 0.8886, 0.7196], ["O", 0.5474, 0.0305, 0.7222], ["O", 0.2005, 0.3082, 0.7459], ["N", 0.9426, 0.6932, 0.9027], ["O", 0.4661, 0.3301, 0.9194], ["O", 0.2846, 0.2676, 0.6761], ["O", 0.2233, 0.9621, 0.7404], ["O", 0.8723, 0.9846, 0.8166], ["O", 0.9445, 0.4866, 0.8317], ["P", 0.7238, 0.8276, 0.743], ["O", 0.186, 0.6981, 0.8088], ["N", 0.9591, 0.7773, 0.7356], ["P", 0.6842, 0.0821, 0.8692], ["O", 0.6414, 0.4435, 0.7626], ["O", 0.8261, 0.9606, 0.7275], ["P", 0.3204, 0.8352, 0.8156], ["O", 0.3433, 0.2308, 0.9642], ["P", 0.8451, 0.3372, 0.6379], ["Mg", 0.8178, 0.9469, 0.8547], ["P", 0.4355, 0.6404, 0.6414], ["P", 0.8293, 0.6729, 0.718], ["O", 0.7606, 0.0642, 0.6772], ["O", 0.5895, 0.7729, 0.9624], ["O", 0.7351, 0.8639, 0.6222], ["O", 0.4868, 0.0047, 0.6205], ["Mg", 0.0229, 0.5113, 0.7958], ["N", 0.7896, 0.1909, 0.6232], ["O", 0.339, 0.8069, 0.8505], ["Mg", 0.1455, 0.4649, 0.647], ["P", 0.4791, 0.7982, 0.8441], ["O", 0.4391, 0.271, 0.8388], ["N", 0.5412, 0.491, 0.9619], ["P", 0.4493, 0.7348, 0.9451], ["N", 0.2137, 0.8622, 0.6261], ["N", 0.8237, 0.5619, 0.6979], ["O", 0.1748, 0.135, 0.8418], ["O", 0.8608, 0.6819, 0.9626], ["P", 0.9922, 0.1735, 0.9481], ["O", 0.5311, 0.4335, 0.6658], ["O", 0.5182, 0.5963, 0.6217], ["O", 0.0744, 0.0024, 0.7066], ["Mg", 0.5285, 0.2508, 0.6705], ["O", 0.1755, 0.488, 0.8567], ["N", 0.7582, 0.8248, 0.7754], ["Mg", 0.6988, 0.6719, 0.9453], ["Mg", 0.3679, 0.9529, 0.7039], ["O", 0.1139, 0.8003, 0.8626], ["N", 0.4521, 0.6439, 0.85], ["O", 0.596, 0.2833, 0.9603], ["O", 0.1212, 0.9669, 0.899], ["Mg", 0.4995, 0.1478, 0.8227], ["O", 0.1388, 0.4834, 0.9179], ["O", 0.6411, 0.2168, 0.7577], ["Mg", 0.4867, 0.5099, 0.9031], ["N", 0.1265, 0.3372, 0.9615], ["N", 0.3052, 0.6162, 0.9615], ["N", 0.4059, 0.0434, 0.6666], ["O", 0.2928, 0.2152, 0.7951], ["O", 0.3196, 0.4156, 0.8802], ["O", 0.5228, 0.78, 0.6564], ["O", 0.1839, 0.8171, 0.9633], ["Mg", 0.0998, 0.3392, 0.889], ["N", 0.6956, 0.6851, 0.7251], ["O", 0.0303, 0.1903, 0.9169], ["P", 0.6307, 0.1855, 0.7248], ["Mg", 0.003, 0.6648, 0.9413], ["P", 0.4905, 0.3379, 0.9505], ["Mg", 0.5217, 0.4888, 0.7432], ["Mg", 0.0572, 0.7032, 0.6474], ["O", 0.8633, 0.4409, 0.7674], ["O", 0.7222, 0.3599, 0.6481], ["N", 0.7935, 0.2551, 0.7148], ["N", 0.8537, 0.6976, 0.6274], ["O", 0.037, 0.5175, 0.9617], ["N", 0.2009, 0.7869, 0.9133], ["N", 0.3498, 0.5251, 0.6647], ["P", 0.1533, 0.4856, 0.949], ["Mg", 0.6425, 0.9874, 0.6434], ["O", 0.3039, 0.395, 0.8284], ["N", 0.1442, 0.8129, 0.6957], ["N", 0.0278, 0.058, 0.9596], ["O", 0.5715, 0.7992, 0.7411], ["O", 0.9872, 0.1977, 0.7], ["P", 0.8586, 0.2053, 0.6909], ["Mg", 0.1191, 0.9367, 0.8363], ["O", 0.6359, 0.0921, 0.8983], ["O", 0.6891, 0.6419, 0.9056], ["N", 0.0008, 0.9897, 0.6281], ["N", 0.403, 0.5379, 0.7683], ["Mg", 0.6459, 0.0958, 0.937], ["Mg", 0.8989, 0.9875, 0.6896], ["P", 0.3524, 0.9994, 0.6364], ["O", 0.3427, 0.1365, 0.6232], ["O", 0.9203, 0.3266, 0.6678], ["Mg", 0.901, 0.4663, 0.7249], ["O", 0.1354, 0.6094, 0.6715], ["N", 0.3127, 0.9714, 0.8111], ["O", 0.648, 0.1713, 0.8495], ["Mg", 0.1947, 0.0946, 0.9313], ["O", 0.8258, 0.8254, 0.6673], ["O", 0.3178, 0.6427, 0.6233], ["Mg", 0.0391, 0.1303, 0.7354], ["P", 0.9096, 0.9285, 0.7914], ["P", 0.0978, 0.8205, 0.8942], ["O", 0.8414, 0.1309, 0.8685], ["P", 0.3177, 0.4945, 0.8537], ["Mg", 0.1091, 0.6243, 0.8493], ["N", 0.8404, 0.1567, 0.9569], ["Mg", 0.7581, 0.3945, 0.8428], ["P", 0.8054, 0.6639, 0.8839], ["N", 0.4443, 0.8829, 0.9467], ["N", 0.9759, 0.4795, 0.626], ["Mg", 0.1955, 0.0166, 0.7798], ["N", 0.4665, 0.8307, 0.8103], ["O", 0.0981, 0.5795, 0.7236], ["O", 0.3422, 0.0372, 0.9367], ["N", 0.6145, 0.9158, 0.8593]]}, "definitions": "The barrier for holes is the channel's valence edge less the insulator's, and that for electrons is the insulator's conduction edge less the channel's. By our own rule, the glass's valence edge passes over one filled level for every 20 anions, which in oxides usually puts it 0.2 to 0.7 eV under the highest, and with nitrogen can put it further. Its conduction edge passes over up to as many empty levels that are spread over fewer than ten atoms.", "run_times": ["r²SCAN and HSE06 on the channel's crystal (4 atoms): 11 s on 16 vCPUs (Intel Xeon).", "melt, quench and vibrations of the glass with PET-MAD, 6 runs (121 atoms): 2,279 to 2,844 s each on 4 vCPUs (AMD EPYC).", "r²SCAN relaxation of the glass in the DFT code, 5 runs (121 atoms): 239 to 877 s each on 16 vCPUs (Intel Xeon).", "levels of the glass in the DFT code, once with HSE06 and twice with dielectric-dependent PBE0, 5 runs (121 atoms): 383 to 745 s each on 16 vCPUs (Intel Xeon).", "r²SCAN relaxation of the glass in the DFT code, with no result: 961 s on 16 vCPUs (Intel Xeon).", "melt and quench of the insulator on the channel with PET-MAD, 10 runs (307 atoms): 834 to 2,052 s each on 16 vCPUs (AMD EPYC, Intel Xeon).", "r²SCAN relaxation of the stack in the DFT code, 10 runs (397 atoms): 475 to 2,145 s each on 16 vCPUs (Intel Xeon)."]}